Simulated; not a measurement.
{"film": "Ru", "face": "Ru(10-11)", "precursor": "Ru(CH2CHCHCH2)(PhEt)", "co_reactants": ["N2H4"], "abbreviations": {"PhEt": "ethylbenzene, C8H10"}, "about": "A calculated cycle of thermal atomic layer deposition (ALD), in growth on one face of the film itself, so it says nothing of nucleation on another material. Its values are calculated, and use a measurement only where they say so. The precursor and the process may never have been tried, and volatility wasn't calculated. * marks an adsorbed species, (g) a gas and (s) a solid. Formulas show which atoms are joined, and no multiple bonds.", "caveat": "In rev-vdW-DF2's tests of this slab with Cl, CO and an adatom, a finer k-mesh than the energies' moved an energy of adsorption by up to 0.02 eV (1.0%), a wider cell (where the site was the same) by 0.008 eV (0.4%), and more held layers by 0.09 eV (4.8%), where the percentages are of those energies' mean size.", "series": ["Thermal ALD on Ru(10-11) with N2H4, in which the metal's precursor changes", "Thermal ALD on Ru(10-11) from Ru(CH2CHCHCH2)(PhEt), in which the co-reactant changes", "Thermal ALD from Ru(CH2CHCHCH2)(PhEt) and N2H4, in which the film or its face changes"], "conditions": "Ru(CH2CHCHCH2)(PhEt) at 10 Pa for 2 s, then N2H4 at 100 Pa for 10 s, each followed by 5 s in vacuum.", "method": {"slab": "The slab was cut from the crystal at rev-vdW-DF2's lattice (a = 2.711, c = 4.276 Å), and is 6.5 Å thick, with its lowest 50% of atoms held. In rev-vdW-DF2 its surface energy is 10% above that of the lowest face that was tried, (0001).", "dft": "Plane-wave PAW DFT in our DFT code. Each adsorbed fragment and each step was calculated alone on a slab about 11 to 14 Å wide. Learned potentials proposed poses and paths, and rev-vdW-DF2 gave the structures and the adsorbates' harmonic vibrations. r²SCAN+rVV10, optB88-vdW and RPBE are single points on those. optB88-vdW is close kin to rev-vdW-DF2, so their agreement shows little. RPBE has no dispersion, and can leave a molecule unbound on those structures, which acts as a false barrier to its landing, so its kinetics means little for bulky precursors.", "network": "The steps were listed by rule: the loss of each ligand, the scissions of small fragments, chosen transfers of H and of ligands, and the ways to volatile products. A step outside that list may be faster. A metal complex or silane that any of our cycles doses is taken only in the pose in which it lands, even where a step makes it on the face. Some have a form that is lower by 0.2 to about 2 eV, so such a step can be far too slow. A larger ligand breaks down only by the one or two routes that a rough search with the learned potential PET-MAD found easiest, and takes H in one order. That choice matters: for one Ru precursor, adding other cycles' carbon fragments cut the growth 7 to 600 times, and the precursor's own deposition thousands of times.", "rates": "Harmonic transition-state theory, on the adsorbates' own modes less a saddle's lowest, with those under 50 cm⁻¹ raised to that, and ideal gases with their full entropy. There's no tunnelling, and equivalent paths count once. Diffusion and a molecule's landing in its adsorbed state are assumed to have no barrier. An atom joins or leaves a solid, with no barrier, as a bare adatom. On a flat face a lone one usually lies well above the solid, so the last ligand may leave more easily at a real step or island. A metal atom can also do so with one of the face's O, as at a kink, and in a further run with one halogen. Either can give etching, which may or may not be real. Where DFT's layers of a compound film's own elements, or of Al or Zn, gather into islands, atoms also pass straight between those and the solids, which can speed etching as well as growth, though a step's values are a lone adatom's. Other atoms first have to leave theirs.", "simulation": "Our own mean-field rate equations, with 15 sites a nm² and nothing fitted to measurements, ran from the clean face for up to 100 cycles. Residues can go on building up for thousands, so even a growth that isn't marked as still changing may later fall, or stop. By-products never return, one with a metal, Si or B but no C or H leaves no faster than its vapour pressure in that functional allows (where it isn't also a reactant, and the calculated solids and 100 Pa of O2 can make it up; RPBE's is often many powers of ten above the others', and can give false etching), and the face keeps its structure. In a cycle, residues stay on top and block the face, and a solid that their chemical potentials favour is only noted. The precursor was also run by itself, on the steps that all its cycles on this face share, and once more with its metal's carbides, nitrides, oxides and phosphides free to grow and one atomic layer of the film within reach. Any carbon of its own can also become graphite, with no barrier, in a third such run, and in no other. In those three its own O, and its N except on a nitride, are crowded as its other fragments are. No other solid has a surface of its own, so the model can miss the growth of an oxide that ends a real window. The cycles ended sooner only where they repeated exactly, or were very slow to integrate. Any others are marked as still changing if their deposit varied by over 5% plus 0.005 atoms a nm² in the last 30, unless they swing. A swing's mean can depend on the time steps. Bare foreign adatoms that are under 1e-20 a site name no solid, unless the face also holds islands of them, or bare carbon chains.", "crowding": "A fragment's binding weakens as in DFT's layers of it, or of one with the same two or more atoms other than H, and steeply beyond the densest, which a small cell can make too sharp for a large ligand. Any other, and NH3, is raised by the layer's spreading pressure times its van der Waals footprint, and if it's volatile by at most its binding. Any attraction in DFT's layers is left out, unless single atoms gather into islands. A gas with a calculated vapour pressure counts as volatile above 1e-4 Pa, a sharp switch that can itself start or stop the growth. Only this cycle's own layers lend their curves, so another cycle on this face may crowd the same fragment differently. A molecule that may lie on top of the layer takes almost no room, so one that evaporates slowly can pile up past a layer. A metal complex's saddle is raised as its reactants are, and any other by the mean of its two sides. There are no hydrogen bonds between unlike species, so NH3 and H2O are hindered too much. In 5678 of our rev-vdW-DF2 calculations of a fragment or a saddle in a layer of another, made after this rule was chosen, the mean rise was 0.52 eV, and 0.80 eV by this rule, whose mean error was 0.50 eV (77% of the rises' mean size). 40% of those layers were of O, CO, Cl or F, and 75% on pure metals. A full layer can jam, since a step's products need their whole size in it, which can give a false lack of growth. Growth can be very sensitive to those sizes: making one residue 7% smaller cut one cycle's a hundredfold, and giving fragments that differ only in H their own sizes, in place of one, moved some onsets by over 200 K, in several functionals alike. The model also assumes that H crowds only H, that bare metal atoms crowd only each other, that a co-reactant's own O, N, halogen, Si, B, Al or Zn species crowd only each other (but for O beside a halide or oxide precursor), and that all the rest crowd each other. In DFT's layers those groups do crowd each other. The assumption stands in for a real layer's defects and for reactions on top of it, so the groups' amounts can add up to more than a real face holds. One further run has a single group. Where a layer was calculated in two cells, and its lone fragment binds more strongly in the wider one than in the narrower, that gain is left out, as is any smaller repulsion."}, "checks_against_measurements": ["This model missed our pass mark against published processes (70% of each outcome right, and temperatures within 50 K, better than guessing their median and 75% in order). So did an earlier version, whose cases guided its changes. It ran at its own doses, on flat faces, and is fitted to no case, but wasn't built blind to any. Growth counted, self-limited or not, at any temperature that the paper tried, unless one foreign solid stayed favoured. The figures are rev-vdW-DF2's. Its new cases are too few for a pass. Of 6 processes that grew the metal, it grew it in 3, but all of those are just old cases with one more dose. In 6 that grew an oxide or a nitride, it grew no metal, but nothing else either. For 7 precursors, its temperatures of decomposition were a mean 219 K from the published ones (42% of the absolute temperature; +162 K with its sign), or 120 K (23%; +40 K) if their carbon can become graphite, against 85 K for guessing their median. Many of the published ones are only upper bounds, and one is disputed. On the old cases, which are no test of the changes, it grew the metal in 19 of the 24 that did (RPBE in 4, and rev-vdW-DF2 in 2 if every adsorbate crowds every other), and wrongly in 3 of the 11 that didn't. It was off by 78 K (16%; +58 K) in 18 lowest reported temperatures of growth, against 47 K for guessing, and by 267 K (50%; +255 K) in 8 of decomposition, or 126 K (24%; +37 K) with graphite, against 86 K. Temperatures outside 50 to 650 °C count as those ends, and without graphite 9 of the 15 precursors didn't decompose below 650 °C. Most of the processes that grew the metal burn the ligands of Ru, Rh or Ir, and none confirms the model's growth from a chloride, or of a silicide or an aluminide.", "The model also missed our pass mark on published processes for Co, Cu, Ni, Pt, W and four nitrides, with no silicide or aluminide among them. They were listed beforehand, but the model was then changed after runs on closely related cycles, and a few weren't calculated. In rev-vdW-DF2 it grew the metal in 13 of 15 that did (7 if every adsorbate crowds every other, and 4 in RPBE), though two of those were only a Cu precursor's own decomposition. The count stayed at 13 until more of nitrogen's steps were added, which made it 14, but that came after these results had been seen, so the gain is no test. It grew the metal in just 2 of 12 more that had been set aside as poorer tests. It grew a conducting nitride in 2 of 10 that did, and only from 450 °C. Of 28 that gave an oxide, another nitride or nothing, it wrongly grew the conductor in 11 (4 with that crowding), and nothing in 14. With O₂ or O₃ as the only co-reactant, all 12 processes of Co, Cu, Ni and W really gave oxides, but it gave the metal in 7. It was off by a mean 122 K (23% of the absolute temperature; +89 K with its sign) in 11 lowest reported temperatures of growth, most of all on the nitrides, against 79 K for guessing their median. In 11 temperatures of decomposition, many only bounds and none on Cu or Ni, it was off by 264 K (51%; +264 K), or 135 K (26%; +84 K) with graphite, against 66 K. Those figures count as 650 °C the 2 that didn't grow below that, and the 7 that didn't decompose (1 with graphite).", "Against the tabulated enthalpies of 26 whole reactions of 12 precursors (halides, carbonyls and RuO₄), for each molecule of precursor, the mean absolute error was 1.57 eV (47% of the mean size) in rev-vdW-DF2, 1.59 (47%) in r²SCAN+rVV10, 1.94 (57%) in optB88-vdW and 1.76 (52%) in RPBE. Every one was too far uphill in every method, so the methods' spread doesn't show this error. VASP repeated three of them in all but RPBE, and was a further 0.05 to 0.36 eV uphill (2% to 13% of the error). In rev-vdW-DF2, 93 differences between them of over 0.3 eV (5.1 on average) were 15% off, and 95% had the right sign. So rev-vdW-DF2 missed our pass mark (0.5 eV and 15%). For 3 that burn two precursors' ligands, the mean absolute error was 5.53 eV (8.9% of the mean size) in rev-vdW-DF2, 4.46 (7.1%) in r²SCAN+rVV10, 5.67 (9.1%) in optB88-vdW and 4.88 (7.8%) in RPBE. So rev-vdW-DF2 missed our pass mark (the same).", "Against 15 barriers of small molecules on Ru, Rh, Ir and NiAl, derived from measurements (three are those of functionals that match molecular beams, one of them RPBE), the mean absolute error was 0.41 eV (46% of the mean size) in rev-vdW-DF2, 0.50 (55%) in r²SCAN+rVV10, 0.35 (39%) in optB88-vdW and 0.16 (18%) in RPBE. On average rev-vdW-DF2 put the 7 from the gas 0.56 eV (77%) too low, the 5 splittings on the surface 0.29 eV (31%) too low and the 3 recombinations 0.28 eV (22%) too high. In rev-vdW-DF2, 29 differences between them of over 0.2 eV (0.87 on average) were 58% off, and 86% had the right sign. So rev-vdW-DF2 missed our pass mark (0.2 eV and 25%, with differences under 50% off and 85% right in sign). RPBE met it. Trends between faces are barely tested. No measured case had a halogen, a precursor or a large ligand, or was on Mo or a silicide.", "Against 9 binding energies of H, O and small molecules on Ru, Rh and Ir, derived from measurements, the mean absolute error was 0.33 eV (29% of the mean size) in rev-vdW-DF2, 0.49 (43%) in r²SCAN+rVV10, 0.33 (29%) in optB88-vdW and 0.29 (25%) in RPBE. In rev-vdW-DF2, all of them were too strong. RPBE's error is mostly that of NH₃ and two alkanes, which it binds too weakly or not at all. In rev-vdW-DF2, 7 differences between them of over 0.2 eV (0.61 on average) were 25% off, and 100% had the right sign. So rev-vdW-DF2 missed our pass mark (0.2 eV and 25%, with differences under 50% off and 85% right in sign). Trends between faces are barely tested. No measured case had a halogen, a precursor or a large ligand, or was on Mo or a compound."], "this_network": {"fragments": 78, "steps": {"with a saddle": 101, "with no saddle on their lowest proposed path": 1, "with an estimated top": 1}, "layers": 13}, "how_steps_are_given": "Each functional's list is the reaction energy and the barrier (electronic, in eV), and log10 of the rate constant per second at 200, 300 and 400 °C. All are for the bare face, and count from reactants that lie apart, so crowding changes them. A rate is the constant times each reactant's coverage, and a landing's is for one site at its dose's pressure. The bonds and the prefactor are rev-vdW-DF2's, and the prefactor goes with the electronic barrier at 300 °C. The lists of fastest steps rank only scissions, chosen transfers and desorption, and not additions or most other reverse steps, which may be faster.", "cycle": {"simulation": "rev-vdW-DF2's at 400 °C", "outcome": "self-limited growth", "its last cycle's balance for each Ru atom, to two figures, without traces but with side reactions, which an endless supply of gas can make huge": "Ru(CH2CHCHCH2)(PhEt)(g) + 35000 N2H4(g) → Ru(s) + 0.37 cyclo[C(CHCH2)CHCHCHCHCH](g) + 8.8 HCN(g) + 69000 H2(g) + 35000 N2(g)", "doubt": "For its gases to leave at 400 °C, the model's crowding has to weaken their binding: cyclo[C(CHCH2)CHCHCHCHCH]'s by at least 1.3 eV. On a real face they may stay, or react in another way.", "route": "One closed route along that cycle's net flows, for one unit of Ru. Others run beside it, so its net reaction needn't be the balance.", "net": {"reaction": "Ru(CH2CHCHCH2)(PhEt)(g) + 6 N2H4(g) → Ru(s) + 12 HCN(g) + 14 H2(g)", "electronic energy, and free energy at 200, 300 and 400 °C with each gas at 1 bar, in eV": {"rev-vdW-DF2": [14.07, -2.52, -5.18, -7.88], "r²SCAN+rVV10": [16.12, -0.47, -3.13, -5.83], "optB88-vdW": [12.84, -3.76, -6.42, -9.12], "RPBE": [11.71, -4.88, -7.54, -10.24]}, "agreement": "The functionals agree on the sign at 300 °C, where they differ by up to 4.41 eV, or 79% of its mean size.", "by_other_methods": {"about": "Enthalpy at 298 K, partly from measurement. The gases and the solid's free atoms are in each method, in Gaussians, with rev-vdW-DF2's vibrations. The atoms condense by their elements' measured enthalpies of sublimation (CRC Handbook, 2000), and a compound forms from its elements in rev-vdW-DF2. It has no spin–orbit coupling, whose lowering of a heavy atom would put deposition further downhill. No rate or simulation uses it. Against the tabulated enthalpies of 12 reductions of gaseous halides and oxides by H₂, the mean absolute error was 0.46 eV (20% of the mean size) in ωB97M-V, 0.55 (23%) in ωB97M(2) and 0.35 (15%) in CCSD(T). So ωB97M-V missed our pass mark (0.5 eV and 15%). On the 26 reactions by which the slabs' methods were checked, the mean absolute error was 0.72 eV (21% of the mean size) in ωB97M-V, 0.85 (25%) in ωB97M(2) and 0.32 (9.4%) in CCSD(T). On the 3 that burn ligands, the mean absolute error was 1.68 eV (2.7% of the mean size) in ωB97M-V, 1.68 (2.7%) in ωB97M(2) and 0.32 (2.1%) in CCSD(T) (on the 1 that gave a value). No scored case had Rh or Ir.", "enthalpy_at_25_°C_eV": {"CCSD(T)": 8.22, "ωB97M-V": 9.62, "ωB97M(2)": 9.29}}}, "doses": [{"dose": "Ru(CH2CHCHCH2)(PhEt)", "sum": "Ru(CH2CHCHCH2)(PhEt)(g) + 2 C* → Ru(s) + CCHC(C)CHCCHC* + CCHC(C)CHC* + 11/2 H2(g)", "steps": [{"step": "Ru(CH2CHCHCH2)(PhEt)(g) → Ru(CH2CHCHCH2)(PhEt)*", "rev-vdW-DF2": [-5.04, 0.0, 3.7, 3.7, 3.6], "r²SCAN+rVV10": [-5.69, 0.0, 3.7, 3.7, 3.6], "optB88-vdW": [-4.84, 0.0, 3.7, 3.7, 3.6], "RPBE": [-1.96, 0.0, 3.7, 3.7, 3.6]}, {"step": "Ru(CH2CHCHCH2)(PhEt)* → Ru(cyclo[C(CHCH3)CHCHCHCHCH])(CH2CHCHCH2)* + H*", "rev-vdW-DF2": [-0.62, 0.59, 7.8, 8.6, 9.2], "r²SCAN+rVV10": [-0.71, 0.61, 7.6, 8.5, 9.1], "optB88-vdW": [-0.6, 0.69, 6.8, 7.8, 8.5], "RPBE": [-0.4, 0.88, 4.8, 6.1, 7.1], "bonds_at_the_saddle": "C–H 1.53 Å", "log10_prefactor": 13.8}, {"step": "Ru(cyclo[C(CHCH3)CHCHCHCHCH])(CH2CHCHCH2)* → Ru(CH2CHCHCH2)* + cyclo[C(CHCH3)CHCHCHCHCH]*", "note": "Its lowest proposed path only rose, with no saddle, so the barrier is a lower bound for that path.", "rev-vdW-DF2": [-0.36, 0.14, 11.5, 11.8, 11.9], "r²SCAN+rVV10": [-0.37, 0.11, 11.8, 12.0, 12.1], "optB88-vdW": [-0.39, 0.16, 11.3, 11.5, 11.7], "RPBE": [-0.47, 0.19, 11.0, 11.3, 11.5], "log10_prefactor": 13.0}, {"step": "cyclo[C(CHCH3)CHCHCHCHCH]* → cyclo[C(CHCH2)CHCHCHCHCH]* + H*", "rev-vdW-DF2": [-0.55, 0.36, 10.5, 10.9, 11.2], "r²SCAN+rVV10": [-0.67, 0.34, 10.7, 11.0, 11.3], "optB88-vdW": [-0.42, 0.51, 8.9, 9.6, 10.1], "RPBE": [-0.34, 0.54, 8.6, 9.4, 9.9], "bonds_at_the_saddle": "C–H 1.44 Å", "log10_prefactor": 14.1}, {"step": "cyclo[C(CHCH2)CHCHCHCHCH]* → cyclo[C(CHCH)CHCHCHCHCH]* + H*", "rev-vdW-DF2": [-0.22, 0.42, 9.8, 10.4, 10.8], "r²SCAN+rVV10": [-0.27, 0.43, 9.7, 10.3, 10.7], "optB88-vdW": [-0.16, 0.46, 9.3, 10.0, 10.5], "RPBE": [-0.16, 0.47, 9.3, 10.0, 10.4], "bonds_at_the_saddle": "C–H 1.63 Å", "log10_prefactor": 14.1}, {"step": "cyclo[C(CHCH)CHCHCHCHCH]* → cyclo[C(CHC)CHCHCHCHCH]* + H*", "rev-vdW-DF2": [-0.43, 0.38, 10.2, 10.7, 11.1], "r²SCAN+rVV10": [-0.52, 0.37, 10.3, 10.8, 11.2], "optB88-vdW": [-0.27, 0.48, 9.1, 9.8, 10.3], "RPBE": [-0.34, 0.47, 9.2, 9.9, 10.4], "bonds_at_the_saddle": "C–H 1.57 Å", "log10_prefactor": 14.0}, {"step": "cyclo[C(CHC)CHCHCHCHCH]* → cyclo[C(CHC)CHCCHCHCH]* + H*", "rev-vdW-DF2": [0.23, 0.83, 6.1, 7.4, 8.2], "r²SCAN+rVV10": [0.18, 0.85, 5.9, 7.2, 8.1], "optB88-vdW": [0.36, 0.96, 4.8, 6.3, 7.3], "RPBE": [0.39, 1.01, 4.3, 5.8, 6.9], "bonds_at_the_saddle": "C–H 1.64 Å", "log10_prefactor": 14.7}, {"step": "cyclo[C(CHC)CHCCHCHCH]* → cyclo[C(CHC)CCCHCHCH]* + H*", "rev-vdW-DF2": [-0.19, 0.62, 7.6, 8.6, 9.3], "r²SCAN+rVV10": [-0.26, 0.63, 7.5, 8.5, 9.3], "optB88-vdW": [-0.15, 0.65, 7.3, 8.4, 9.1], "RPBE": [-0.17, 0.65, 7.3, 8.4, 9.1], "bonds_at_the_saddle": "C–H 1.53 Å", "log10_prefactor": 14.1}, {"step": "cyclo[C(CHC)CCCHCHCH]* → CCHCHCHC(C)CHC*", "rev-vdW-DF2": [-0.38, 1.23, 0.9, 3.1, 4.7], "r²SCAN+rVV10": [-0.47, 1.34, -0.3, 2.2, 3.9], "optB88-vdW": [-0.25, 1.09, 2.3, 4.3, 5.7], "RPBE": [-0.36, 0.73, 6.2, 7.5, 8.5], "bonds_at_the_saddle": "C–C 2.37 Å", "log10_prefactor": 13.9}, {"step": "CCHCHCHC(C)CHC* → CCHC(C)CHCCHC* + H*", "rev-vdW-DF2": [-0.43, 0.83, 5.9, 7.2, 8.1], "r²SCAN+rVV10": [-0.49, 0.88, 5.4, 6.8, 7.8], "optB88-vdW": [-0.35, 0.95, 4.6, 6.1, 7.2], "RPBE": [-0.38, 0.92, 4.9, 6.4, 7.5], "bonds_at_the_saddle": "C–H 1.53 Å", "log10_prefactor": 14.5}, {"step": "Ru(CH2CHCHCH2)* → Ru(CH2CHCHCH)* + H*", "rev-vdW-DF2": [-0.37, 0.3, 11.0, 11.3, 11.5], "r²SCAN+rVV10": [-0.49, 0.25, 11.5, 11.7, 11.9], "optB88-vdW": [-0.19, 0.47, 9.2, 9.8, 10.2], "RPBE": [-0.26, 0.42, 9.8, 10.3, 10.6], "bonds_at_the_saddle": "C–H 1.52 Å", "log10_prefactor": 14.0}, {"step": "Ru(CH2CHCHCH)* → Ru* + CH2CHCHCH*", "rev-vdW-DF2": [-0.13, 0.71, 5.4, 6.7, 7.6], "r²SCAN+rVV10": [-0.1, 0.78, 4.7, 6.1, 7.1], "optB88-vdW": [-0.13, 0.72, 5.3, 6.6, 7.5], "RPBE": [0.06, 0.94, 3.0, 4.7, 5.9], "bonds_at_the_saddle": "Ru–C 2.93 Å", "log10_prefactor": 12.9}, {"step": "CH2CHCHCH* → CH2CHCHC* + H*", "rev-vdW-DF2": [-0.67, 0.22, 11.6, 11.8, 12.0], "r²SCAN+rVV10": [-0.75, 0.22, 11.6, 11.9, 12.0], "optB88-vdW": [-0.57, 0.26, 11.2, 11.5, 11.7], "RPBE": [-0.61, 0.24, 11.4, 11.7, 11.9], "bonds_at_the_saddle": "C–H 1.59 Å", "log10_prefactor": 13.8}, {"step": "CH2CHCHC* → CHCHCHC* + H*", "rev-vdW-DF2": [-0.44, 0.37, 10.1, 10.7, 11.1], "r²SCAN+rVV10": [-0.5, 0.4, 9.8, 10.4, 10.9], "optB88-vdW": [-0.34, 0.41, 9.7, 10.3, 10.8], "RPBE": [-0.35, 0.39, 9.9, 10.5, 10.9], "bonds_at_the_saddle": "C–H 1.65 Å", "log10_prefactor": 13.9}, {"step": "CHCHCHC* → CCHCHC* + H*", "rev-vdW-DF2": [-0.44, 0.45, 9.6, 10.3, 10.8], "r²SCAN+rVV10": [-0.53, 0.48, 9.3, 10.1, 10.6], "optB88-vdW": [-0.38, 0.47, 9.4, 10.1, 10.6], "RPBE": [-0.38, 0.45, 9.7, 10.3, 10.8], "bonds_at_the_saddle": "C–H 1.65 Å", "log10_prefactor": 14.3}, {"step": "CCHCHC* → 2 CHC*", "rev-vdW-DF2": [0.2, 1.47, -1.1, 1.5, 3.4], "r²SCAN+rVV10": [0.11, 1.52, -1.6, 1.1, 3.0], "optB88-vdW": [0.28, 1.5, -1.4, 1.2, 3.1], "RPBE": [0.21, 1.53, -1.7, 1.0, 2.9], "bonds_at_the_saddle": "C–C 2.02 Å", "log10_prefactor": 14.5}, {"step": "2 CHC* → CHCCHC*", "rev-vdW-DF2": [0.27, 1.19, 0.2, 2.4, 4.0], "r²SCAN+rVV10": [0.38, 1.3, -1.1, 1.4, 3.1], "optB88-vdW": [0.16, 1.1, 1.1, 3.2, 4.6], "RPBE": [0.22, 1.21, -0.1, 2.2, 3.8], "bonds_at_the_saddle": "C–C 2.36 Å", "log10_prefactor": 12.8}, {"step": "CHCCHC* + C* → CCHCCHC*", "rev-vdW-DF2": [0.76, 1.24, -0.3, 2.0, 3.6], "r²SCAN+rVV10": [0.91, 1.33, -1.2, 1.2, 3.0], "optB88-vdW": [0.72, 1.28, -0.7, 1.7, 3.4], "RPBE": [0.72, 1.27, -0.7, 1.7, 3.4], "bonds_at_the_saddle": "C–C 1.89 Å", "log10_prefactor": 12.9}, {"step": "CCHCCHC* + C* → CCHC(C)CHC*", "rev-vdW-DF2": [0.12, 1.79, -5.9, -2.5, -0.2], "r²SCAN+rVV10": [0.23, 2.0, -8.1, -4.4, -1.8], "optB88-vdW": [0.04, 1.71, -5.0, -1.8, 0.4], "RPBE": [0.1, 1.76, -5.5, -2.2, 0.1], "bonds_at_the_saddle": "C–C 2.19 Å", "log10_prefactor": 13.2}, {"step": "2 H* → H2*, with no saddle by assumption", "times": "11/2", "note": "Many starts of H2* fell apart as they relaxed on the learned potential PET-MAD, so the simulation lets it split and rejoin with no saddle, beside any path that has one. DFT didn't test that.", "reaction_energy_eV": {"rev-vdW-DF2": 0.81, "r²SCAN+rVV10": 0.92, "optB88-vdW": 0.74, "RPBE": 0.74}}, {"step": "H2* → H2(g)", "times": "11/2", "rev-vdW-DF2": [0.53, 0.53, 9.0, 9.9, 10.5], "r²SCAN+rVV10": [0.68, 0.68, 7.4, 8.6, 9.4], "optB88-vdW": [0.47, 0.47, 9.6, 10.4, 10.9], "RPBE": [0.32, 0.32, 11.3, 11.8, 12.1], "log10_prefactor": 14.6}, {"step": "Ru* → Ru(s)", "reaction_energy_eV": {"rev-vdW-DF2": -0.82, "r²SCAN+rVV10": -0.86, "optB88-vdW": -0.75, "RPBE": -0.7}}]}, {"dose": "N2H4", "sum": "CCHC(C)CHCCHC* + CCHC(C)CHC* + 6 N2H4(g) → 12 HCN(g) + 17/2 H2(g) + 2 C*", "steps": [{"step": "CCHC(C)CHCCHC* → CCHC(C)CHC* + CHC*", "rev-vdW-DF2": [-0.15, 0.94, 4.0, 5.7, 6.9], "r²SCAN+rVV10": [-0.25, 0.93, 4.1, 5.7, 6.9], "optB88-vdW": [-0.07, 1.0, 3.3, 5.1, 6.4], "RPBE": [-0.14, 1.03, 3.0, 4.9, 6.2], "bonds_at_the_saddle": "C–C 1.93 Å", "log10_prefactor": 13.9}, {"step": "CCHC(C)CHC* → CCHCCHC* + C*", "times": "2", "rev-vdW-DF2": [-0.12, 1.67, -3.4, -0.4, 1.7], "r²SCAN+rVV10": [-0.23, 1.77, -4.5, -1.3, 1.0], "optB88-vdW": [-0.04, 1.67, -3.4, -0.4, 1.7], "RPBE": [-0.1, 1.66, -3.3, -0.3, 1.8], "bonds_at_the_saddle": "C–C 2.19 Å", "log10_prefactor": 14.3}, {"step": "CCHCCHC* → CHCCHC* + C*", "times": "2", "rev-vdW-DF2": [-0.76, 0.48, 8.2, 9.0, 9.7], "r²SCAN+rVV10": [-0.91, 0.42, 8.9, 9.6, 10.1], "optB88-vdW": [-0.72, 0.55, 7.4, 8.4, 9.1], "RPBE": [-0.72, 0.55, 7.4, 8.4, 9.2], "bonds_at_the_saddle": "C–C 1.89 Å", "log10_prefactor": 13.3}, {"step": "CHCCHC* → 2 CHC*", "times": "2", "rev-vdW-DF2": [-0.27, 0.92, 4.5, 6.1, 7.3], "r²SCAN+rVV10": [-0.38, 0.92, 4.5, 6.1, 7.3], "optB88-vdW": [-0.16, 0.94, 4.3, 6.0, 7.1], "RPBE": [-0.22, 1.0, 3.7, 5.4, 6.7], "bonds_at_the_saddle": "C–C 2.36 Å", "log10_prefactor": 14.2}, {"step": "N2H4(g) → N2H4*", "times": "6", "rev-vdW-DF2": [-1.83, 0.0, 5.2, 5.1, 5.1], "r²SCAN+rVV10": [-2.01, 0.0, 5.2, 5.1, 5.1], "optB88-vdW": [-1.8, 0.0, 5.2, 5.1, 5.1], "RPBE": [-0.96, 0.0, 5.2, 5.1, 5.1]}, {"step": "N2H4* → 2 NH2*", "times": "6", "rev-vdW-DF2": [-2.09, 0.37, 10.0, 10.5, 10.9], "r²SCAN+rVV10": [-2.21, 0.44, 9.2, 9.9, 10.4], "optB88-vdW": [-2.13, 0.34, 10.2, 10.8, 11.1], "RPBE": [-2.0, 0.43, 9.3, 10.0, 10.5], "bonds_at_the_saddle": "N–N 1.82 Å", "log10_prefactor": 13.8}, {"step": "CHC* → CH* + C*", "times": "5", "rev-vdW-DF2": [-1.05, 0.52, 7.7, 8.6, 9.2], "r²SCAN+rVV10": [-1.2, 0.52, 7.7, 8.6, 9.2], "optB88-vdW": [-0.97, 0.58, 7.0, 8.1, 8.8], "RPBE": [-0.96, 0.55, 7.3, 8.3, 9.0], "bonds_at_the_saddle": "C–C 1.92 Å", "log10_prefactor": 13.2}, {"step": "NH2* → NH* + H*", "times": "12", "rev-vdW-DF2": [-0.64, 0.71, 7.3, 8.4, 9.1], "r²SCAN+rVV10": [-0.74, 0.71, 7.3, 8.3, 9.1], "optB88-vdW": [-0.54, 0.81, 6.3, 7.5, 8.4], "RPBE": [-0.46, 0.83, 6.0, 7.3, 8.2], "bonds_at_the_saddle": "N–H 1.40 Å", "log10_prefactor": 14.6}, {"step": "CH* → C* + H*", "times": "5", "rev-vdW-DF2": [-0.12, 0.9, 5.1, 6.6, 7.6], "r²SCAN+rVV10": [-0.23, 0.88, 5.3, 6.8, 7.8], "optB88-vdW": [-0.03, 1.01, 4.0, 5.7, 6.8], "RPBE": [-0.03, 0.97, 4.4, 6.0, 7.1], "bonds_at_the_saddle": "C–H 1.47 Å", "log10_prefactor": 14.5}, {"step": "NH* → H* + N*", "times": "12", "rev-vdW-DF2": [-0.03, 1.23, 1.7, 3.8, 5.2], "r²SCAN+rVV10": [-0.09, 1.28, 1.2, 3.3, 4.8], "optB88-vdW": [0.03, 1.25, 1.4, 3.5, 5.0], "RPBE": [-0.01, 1.16, 2.4, 4.4, 5.7], "bonds_at_the_saddle": "N–H 1.52 Å", "log10_prefactor": 14.5}, {"step": "C* + N* → CN*", "times": "12", "rev-vdW-DF2": [0.94, 2.12, -9.3, -5.4, -2.7], "r²SCAN+rVV10": [1.04, 2.25, -10.7, -6.6, -3.6], "optB88-vdW": [0.81, 2.11, -9.2, -5.3, -2.6], "RPBE": [0.79, 2.06, -8.7, -4.9, -2.2], "bonds_at_the_saddle": "C–N 1.76 Å", "log10_prefactor": 13.2}, {"step": "CN* + H* → HCN*", "times": "12", "rev-vdW-DF2": [0.34, 0.84, 4.1, 5.6, 6.8], "r²SCAN+rVV10": [0.49, 0.92, 3.2, 5.0, 6.2], "optB88-vdW": [0.28, 0.84, 4.1, 5.7, 6.8], "RPBE": [0.34, 0.85, 4.0, 5.6, 6.7], "bonds_at_the_saddle": "C–H 1.44 Å", "log10_prefactor": 13.0}, {"step": "HCN* → HCN(g)", "times": "12", "rev-vdW-DF2": [2.44, 2.44, -8.7, -4.2, -1.1], "r²SCAN+rVV10": [2.66, 2.66, -11.1, -6.2, -2.8], "optB88-vdW": [2.3, 2.3, -7.2, -3.0, 0.0], "RPBE": [1.6, 1.6, 0.3, 3.2, 5.2], "log10_prefactor": 17.2}, {"step": "2 H* → H2*, with no saddle by assumption", "times": "17/2", "values": "as above"}, {"step": "H2* → H2(g)", "times": "17/2", "values": "as above"}]}]}, "competing_reactions": {"fastest_steps_of_each_reactant_and_ligand": {"Ru(CH2CHCHCH2)(PhEt)*": [{"step": "Ru(CH2CHCHCH2)(PhEt)* → Ru(PhEt)* + CH2CHCHCH2*", "rev-vdW-DF2": [-0.1, 0.12, 11.3, 11.6, 11.8], "r²SCAN+rVV10": [-0.11, 0.11, 11.4, 11.7, 11.9], "optB88-vdW": [-0.18, 0.1, 11.5, 11.7, 11.9], "RPBE": [-0.62, 0.12, 11.3, 11.6, 11.8], "bonds_at_the_saddle": "Ru–C 2.69 Å", "log10_prefactor": 12.7}, {"step": "Ru(CH2CHCHCH2)(PhEt)* → Ru(CH2CHCHCH2)* + PhEt*", "rev-vdW-DF2": [-0.35, 0.12, 11.3, 11.5, 11.6], "r²SCAN+rVV10": [-0.39, 0.07, 11.9, 12.0, 12.0], "optB88-vdW": [-0.35, 0.18, 10.7, 11.0, 11.2], "RPBE": [-0.36, 0.3, 9.4, 9.9, 10.3], "bonds_at_the_saddle": "Ru–C 2.57 Å", "log10_prefactor": 12.6}, {"step": "Ru(CH2CHCHCH2)(PhEt)* → Ru(CH2CHCHCH)(PhEt)* + H*", "rev-vdW-DF2": [-0.06, 0.34, 10.6, 11.0, 11.3], "r²SCAN+rVV10": [-0.11, 0.34, 10.5, 11.0, 11.3], "optB88-vdW": [-0.01, 0.4, 9.9, 10.5, 10.9], "RPBE": [-0.01, 0.39, 10.0, 10.5, 10.9], "bonds_at_the_saddle": "C–H 1.64 Å", "log10_prefactor": 14.0}, {"step": "Ru(CH2CHCHCH2)(PhEt)* → Ru(CH2CHCHCH2)(PhEt)(g)", "rev-vdW-DF2": [5.04, 5.04, -36.2, -26.6, -19.9], "r²SCAN+rVV10": [5.69, 5.69, -43.1, -32.3, -24.8], "optB88-vdW": [4.84, 4.84, -34.0, -24.9, -18.5], "RPBE": [1.96, 1.96, -3.3, 0.5, 3.1], "log10_prefactor": 17.7}], "N2H4*": [{"step": "N2H4* → 2 NH2*", "values": "as above"}, {"step": "N2H4* → NH2NH* + H*", "rev-vdW-DF2": [-0.89, 0.73, 7.2, 8.2, 8.9], "r²SCAN+rVV10": [-1.0, 0.77, 6.7, 7.8, 8.6], "optB88-vdW": [-0.81, 0.78, 6.6, 7.8, 8.5], "RPBE": [-0.71, 0.85, 5.9, 7.2, 8.1], "bonds_at_the_saddle": "N–H 1.46 Å", "log10_prefactor": 14.6}, {"step": "N2H4* → N2H4(g)", "rev-vdW-DF2": [1.83, 1.83, -1.5, 1.7, 3.9], "r²SCAN+rVV10": [2.01, 2.01, -3.4, 0.1, 2.6], "optB88-vdW": [1.8, 1.8, -1.2, 2.0, 4.2], "RPBE": [0.96, 0.96, 7.7, 9.3, 10.4], "log10_prefactor": 17.8}], "CH2CHCHCH2*": [{"step": "CH2CHCHCH2* → CH2CHCHCH* + H*", "rev-vdW-DF2": [-0.34, 0.3, 10.9, 11.4, 11.6], "r²SCAN+rVV10": [-0.4, 0.31, 10.9, 11.3, 11.6], "optB88-vdW": [-0.28, 0.35, 10.5, 11.0, 11.3], "RPBE": [-0.28, 0.35, 10.5, 11.0, 11.3], "bonds_at_the_saddle": "C–H 1.61 Å", "log10_prefactor": 14.0}, {"step": "CH2CHCHCH2* → CH2CHCHCH2(g)", "rev-vdW-DF2": [2.75, 2.75, -11.4, -6.2, -2.6], "r²SCAN+rVV10": [3.19, 3.19, -16.0, -10.0, -5.8], "optB88-vdW": [2.52, 2.52, -8.9, -4.1, -0.8], "RPBE": [1.27, 1.27, 4.4, 6.8, 8.5], "log10_prefactor": 18.0}], "PhEt*": [{"step": "PhEt* → cyclo[C(CHCH3)CHCHCHCHCH]* + H*", "rev-vdW-DF2": [-0.63, 0.11, 12.7, 12.8, 12.8], "r²SCAN+rVV10": [-0.69, 0.09, 12.9, 13.0, 13.0], "optB88-vdW": [-0.63, 0.17, 12.0, 12.2, 12.4], "RPBE": [-0.51, 0.22, 11.6, 11.8, 12.0], "bonds_at_the_saddle": "C–H 1.44 Å", "log10_prefactor": 13.7}, {"step": "PhEt* → PhEt(g)", "rev-vdW-DF2": [2.81, 2.81, -11.5, -6.2, -2.5], "r²SCAN+rVV10": [3.26, 3.26, -16.3, -10.2, -5.9], "optB88-vdW": [2.56, 2.56, -8.8, -4.0, -0.6], "RPBE": [0.59, 0.59, 12.1, 13.1, 13.1], "log10_prefactor": 18.5}]}, "the_precursor_alone": {"about": "One dose and purge of the precursor on the clean face at 400 °C, in rev-vdW-DF2's simulation.", "gases_given_off_less_taken_up_per_nm2": {"H2(g)": 10, "Ru(CH2CHCHCH2)(PhEt)(g)": -2.0, "cyclo[C(CHCH2)CHCHCHCHCH](g)": 0.57, "CH2CHCHCH2(g)": 0.039, "PhEt(g)": 0.0081}, "left_on_each_nm2": {"CCHC(C)CHC*": 2.6, "CCHC(C)CHCCHC*": 0.42, "C2*": 0.13}, "doubt": "For its gases to leave at 400 °C, the model's crowding has to weaken their binding: cyclo[C(CHCH2)CHCHCHCHCH]'s by at least 1.3 eV. On a real face they may stay, or react in another way.", "one_of_its_routes": "Ru(CH2CHCHCH2)(PhEt)(g) → Ru(s) + cyclo[C(CHCH2)CHCHCHCHCH](g) + 2/3 CCHC(C)CHC* + 10/3 H2(g)", "steps": [{"step": "Ru(CH2CHCHCH2)(PhEt)(g) → Ru(CH2CHCHCH2)(PhEt)*", "values": "as above"}, {"step": "Ru(CH2CHCHCH2)(PhEt)* → Ru(cyclo[C(CHCH3)CHCHCHCHCH])(CH2CHCHCH2)* + H*", "values": "as above"}, {"step": "Ru(cyclo[C(CHCH3)CHCHCHCHCH])(CH2CHCHCH2)* → Ru(CH2CHCHCH2)* + cyclo[C(CHCH3)CHCHCHCHCH]*", "values": "as above"}, {"step": "cyclo[C(CHCH3)CHCHCHCHCH]* → cyclo[C(CHCH2)CHCHCHCHCH]* + H*", "values": "as above"}, {"step": "cyclo[C(CHCH2)CHCHCHCHCH]* → cyclo[C(CHCH2)CHCHCHCHCH](g)", "rev-vdW-DF2": [4.04, 4.04, -23.5, -16.0, -10.7], "r²SCAN+rVV10": [4.58, 4.58, -29.2, -20.6, -14.7], "optB88-vdW": [3.76, 3.76, -20.5, -13.4, -8.5], "RPBE": [1.72, 1.72, 1.2, 4.5, 6.7], "log10_prefactor": 19.6}, {"step": "Ru(CH2CHCHCH2)* → Ru(CH2CHCHCH)* + H*", "values": "as above"}, {"step": "Ru(CH2CHCHCH)* → Ru* + CH2CHCHCH*", "values": "as above"}, {"step": "CH2CHCHCH* → CH2CHCHC* + H*", "values": "as above"}, {"step": "CH2CHCHC* → CHCHCHC* + H*", "values": "as above"}, {"step": "CHCHCHC* → CCHCHC* + H*", "values": "as above"}, {"step": "CCHCHC* → 2 CHC*", "values": "as above"}, {"step": "CHC* → CH* + C*", "times": "2/3", "values": "as above"}, {"step": "2 CHC* → CHCCHC*", "times": "2/3", "values": "as above"}, {"step": "CH* → C* + H*", "times": "2/3", "values": "as above"}, {"step": "CHCCHC* + C* → CCHCCHC*", "times": "2/3", "values": "as above"}, {"step": "CCHCCHC* + C* → CCHC(C)CHC*", "times": "2/3", "values": "as above"}, {"step": "2 H* → H2*, with no saddle by assumption", "times": "10/3", "values": "as above"}, {"step": "H2* → H2(g)", "times": "10/3", "values": "as above"}, {"step": "Ru* → Ru(s)", "values": "as above"}]}, "by_thermodynamics": {"about": "Each reactant's most favourable overall reaction by itself or with the film, whatever its rate, among the calculated solids and this network's gases, by rev-vdW-DF2's free energy at 300 °C.", "Ru(CH2CHCHCH2)(PhEt)": {"reaction": "Ru(CH2CHCHCH2)(PhEt)(g) → Ru(s) + 8 C(s) + 4 CH4(g)", "electronic energy, and free energy at 200, 300 and 400 °C with each gas at 1 bar, in eV": {"rev-vdW-DF2": [-5.2, -7.1, -7.46, -7.79], "r²SCAN+rVV10": [-5.33, -7.23, -7.58, -7.92], "optB88-vdW": [-5.32, -7.23, -7.58, -7.91], "RPBE": [-4.37, -6.28, -6.63, -6.97]}, "agreement": "The functionals agree on the sign at 300 °C, where they differ by up to 0.95 eV, or 13% of its mean size."}, "N2H4": {"reaction": "N2H4(g) → 2 H2(g) + N2(g)", "electronic energy, and free energy at 200, 300 and 400 °C with each gas at 1 bar, in eV": {"rev-vdW-DF2": [-0.21, -1.88, -2.13, -2.38], "r²SCAN+rVV10": [-0.06, -1.73, -1.98, -2.23], "optB88-vdW": [-0.34, -2.0, -2.25, -2.51], "RPBE": [-0.4, -2.07, -2.32, -2.57]}, "agreement": "The functionals agree on the sign at 300 °C, where they differ by up to 0.34 eV, or 16% of its mean size."}}, "decomposition_in_the_gas": {"method": "Single points in Gaussian bases in our DFT code, on PBE0-D3(BJ) structures, for the single steps that a search with the learned potential OrbMol-v2 found likeliest. Saddles have transition-state theory's rates, and bonds that break without one a ceiling, from rejoining at every collision. The rates are for 10 Pa of the vapour in 100 Pa of N2, and are forward ones alone, so less is lost where the products rejoin. Surfaces, chains and routes of several steps aren't counted, and can be far faster. Against 5 measured rates of silanes' and aluminium alkyls' eliminations at high pressure, the rates were off by a mean factor of 18.1 in ωB97M-V, 19.8 in PBE0-D3(BJ) and 86.0 in r²SCAN-D4. As free-energy barriers, in ωB97M-V, 8 differences between them of over 0.2 eV (0.68 on average) were 29% off, and 100% had the right sign. So ωB97M-V missed our pass mark (tenfold, with differences under 50% off and 85% right in sign). No transition metal's rate was checked, nor the slowing at low pressure. These rates aren't in the simulation.", "Ru(CH2CHCHCH2)(PhEt)": {"fastest_at_400_°C": "Ru(CH2CHCHCH2)(PhEt) → Ru(CH2CHCHCH2) + PhEt", "doubts": ["Some of these results are doubtful; see the notes after them."], "log10 of a ceiling on the calculated channels' forward rate per second at 200, 300 and 400 °C": {"ωB97M-V": [-13.3, -7.5, -3.5], "PBE0-D3(BJ)": [-13.3, -7.5, -3.5], "r²SCAN-D4": [-14.3, -8.4, -4.2], "ωB97M(2)": [-19.7, -12.8, -8.0], "CCSD(T)": [-17.3, -10.8, -6.2]}, "notes_on_the_results": {"doubts": ["ωB97M-V's energy of Ru(CH2CHCHCH2)(PhEt) → Ru(CH2CHCHCH2) + PhEt is 36 kJ/mol below CCSD(T)'s 345 (both electronic), so the main value is unsure.", "The energy of Ru(CH2CHCHCH2)(PhEt) → Ru(CH2CHCHCH2) + PhEt by ωB97M(2) lies 49 kJ/mol outside the other functionals' 309 to 318 (all electronic). Either side may be wrong."]}}, "N2H4": {"fastest_at_400_°C": "N2H4 → 2 NH2", "doubts": ["The total lacks N2H4 → NHNH + H2, which has no rate but may be faster."], "log10 of a ceiling on the calculated channels' forward rate per second at 200, 300 and 400 °C": {"ωB97M-V": [-16.7, -11.6, -8.0], "PBE0-D3(BJ)": [-16.1, -11.1, -7.6], "r²SCAN-D4": [-13.5, -9.0, -5.9], "ωB97M(2)": [-16.8, -11.7, -8.1], "CCSD(T)": [-15.6, -10.7, -7.3]}}}}, "simulated_growth": {"about": "Simulated every 25 °C. Growth is the metal's atoms a nm² in the last cycle, and counts from 0.15. It's unlimited, as in chemical vapour deposition, if it's over 30 or if a dose of the precursor by itself still deposits over a quarter as much after 200 to 1,900 s of it, on the shared steps, which lack any traps or routes that this cycle's add. That deposit may then still be changing, by tenfold or more. What one reactant deposits otherwise is named at about that share, and etching is a net loss of the metal. Such rates assume an endless supply of gas. Self-limited growth needn't be saturated, since the cycle may clear the residues that stop a reactant by itself. A window is where growth is self-limited, the metal's share of the deposit is within 9 at.% of the film's, the precursor doesn't go on depositing with its residues, and no foreign solid is named. One is named only if it's favoured at the end of every dose (in unlimited growth, of the precursor's), among the elements and the incomplete set of compounds, nearly all binary, that were calculated. The face also has to hold over one atom a nm² of each of its foreign elements, even if only in whole ligands, so a solid may be favoured within a window too. Of several, the one that gains most for each of its atoms is named, though another may be more stable. Where the cycles swing, and no solid passes that test in all of them, one that passes it in over half of them is named. All four functionals put every checked deposition from a halide, a carbonyl or RuO4 too far uphill, by about half of its enthalpy's mean size, so a lack of growth, or etching, may be false even where they agree.", "doubt": "As the precursor lands, a ligand already lets go of much of its hold on the metal, so its binding includes that, and its first barriers aren't those of the whole molecule. Whether a search finds such a form is partly chance, and can make similar precursors' binding differ by over 2 eV. The precursor's carbon has no sink in the model's main runs, so any that stays shuts the face, and limits the growth by assumption. A lack of deposition by the precursor alone, or a window's upper end, is therefore no sign that it's stable. In the other limit, if its carbon can also become graphite with no barrier, which may be too easy, the precursor alone first goes on depositing at 400 °C in rev-vdW-DF2. Only bare C atoms and chains become graphite, so any other fragments can jam the face, and delay that by over 100 K. At 375 °C in rev-vdW-DF2; 375 to 400 °C in optB88-vdW; 275 °C in RPBE the cycles don't settle, but swing, and their mean is given. Such swings need the model's uniform layer, and may not be real. Whether rev-vdW-DF2 has a window rests on which adsorbates are assumed to crowd each other.", "rev-vdW-DF2": {"outcomes": {"50 to 325 °C": "no growth of Ru, with solid C favoured", "350 °C": "no growth of Ru", "375 to 650 °C": "self-limited growth"}, "°C": [100, 150, 200, 250, 300, 350, 400], "Ru in a cycle": [0, 0, 0, 0, 0, 0.083, 0.87], "Ru from the precursor alone, with no sink for its carbon": [0.007, 0, 0, 0, 0, 0, 0], "Ru from the precursor alone, if its residues can form solids, and its carbon graphite, with no barrier": [0.007, 0, 0.027, 0.017, 0, 0.023, 4.6], "still_changing_in_the_last_cycle": "325 °C", "where_the_layer_swings_from_cycle_to_cycle_so_that_the_last_ones'_mean_is_given": "375 °C", "C left in broken ligands by its first dose": [16, 16, 17, 17, 19, 19, 19], "at_350_°C_where_the_cycles_give_no_growth": {"left_on_each_nm2": {"N*": 6.2, "CCHC(C)CHC*": 3.0, "C*": 0.14}, "most_limiting_step": "C* + N* → CN*, in the dose and purge of N2H4. Its barrier on the bare face is 2.12 eV. Made ten times faster both ways, it raises the growth a few cycles later from 0.083 to 0.17, the most of 40 tried that pile up no residue. Over the last 20 of 200 more cycles the mean growth is 0.18 with that haste, and 0.083 without."}}, "r²SCAN+rVV10": {"outcomes": {"50 to 350 °C": "no growth of Ru, with solid C favoured", "375 to 400 °C": "no growth of Ru", "425 to 650 °C": "self-limited growth"}, "°C": [100, 150, 200, 250, 300, 350, 400], "Ru in a cycle": [0, 0, 0, 0, 0, 0, 0.1], "Ru from the precursor alone, with no sink for its carbon": [0, 0, 0, 0, 0, 0, 0], "Ru from the precursor alone, if its residues can form solids, and its carbon graphite, with no barrier": [0, 0, 0, 0, 0, 0.016], "C left in broken ligands by its first dose": [17, 17, 17, 17, 18, 19, 19], "at_400_°C_where_the_cycles_give_no_growth": {"left_on_each_nm2": {"N*": 6.5, "CCHC(C)CHC*": 3.0, "C*": 0.29}, "most_limiting_step": "CCHC(C)CHC* → CCHCCHC* + C*, in the dose and purge of N2H4. Its barrier on the bare face is 1.77 eV. Made ten times faster both ways, it raises the growth a few cycles later from 0.1 to 0.34, the most of 43 tried that pile up no residue. Over the last 20 of 200 more cycles the mean growth is 0.34 with that haste, and 0.1 without."}}, "optB88-vdW": {"outcomes": {"50 to 375 °C": "no growth of Ru, with solid C favoured", "400 °C": "self-limited growth, with solid C favoured", "425 to 650 °C": "self-limited growth"}, "°C": [100, 150, 200, 250, 300, 350, 400], "Ru in a cycle": [0, 0, 0, 0, 0, 0.0075, 0.4], "Ru from the precursor alone, with no sink for its carbon": [0.01, 0, 0.0076, 0, 0, 0, 0], "Ru from the precursor alone, if its residues can form solids, and its carbon graphite, with no barrier": [0.01, 0, 0.016, 0, 32], "where_the_layer_swings_from_cycle_to_cycle_so_that_the_last_ones'_mean_is_given": "375 to 400 °C", "C left in broken ligands by its first dose": [15, 16, 16, 16, 19, 20, 20], "at_375_°C_where_the_cycles_give_no_growth": {"left_on_each_nm2": {"N*": 4.5, "CCHC(C)CHC*": 2.1, "CCHC(C)CHCCHC*": 0.78}}}, "RPBE": {"°C": [100, 150, 200, 250, 300, 350, 400], "Ru in a cycle": [0, 0, 0.017, 4.0, 3.7], "Ru from the precursor alone, with no sink for its carbon": [0, 0, 0, 0, 0, 0], "Ru from the precursor alone, if its residues can form solids, and its carbon graphite, with no barrier": [0, 60], "still_changing_in_the_last_cycle": "150 °C", "earlier_cycles_that_did_grow_where_the_last_doesn't,_if_ten_or_more": {"150 °C": 46, "175 °C": 17}, "where_the_layer_swings_from_cycle_to_cycle_so_that_the_last_ones'_mean_is_given": "275 °C", "C left in broken ligands by its first dose": [8.9]}, "rev-vdW-DF2, if every adsorbate crowds every other": {"50 to 450 °C": "no growth of Ru, with solid C favoured", "475 to 500 °C": "self-limited growth, with solid C favoured", "525 to 650 °C": "self-limited growth"}}, "one_simulated_cycle": {"about": "Cycle 7 of rev-vdW-DF2's simulation at 400 °C, on each nm². Only the largest amounts are given.", "doses": [{"dose": "Ru(CH2CHCHCH2)(PhEt)", "gases_given_off_less_taken_up": {"H2(g)": 3.8, "Ru(CH2CHCHCH2)(PhEt)(g)": -0.87, "cyclo[C(CHCH2)CHCHCHCHCH](g)": 0.32, "N2(g)": 0.14, "CH2CHCHCH2(g)": 0.028, "PhEt(g)": 0.013, "HCN(g)": 0.0058}, "left_after_its_purge": {"N*": 4.3, "CCHC(C)CHC*": 2.5, "CCHC(C)CHCCHC*": 0.44, "C2*": 0.13}}, {"dose": "N2H4", "gases_given_off_less_taken_up": {"H2(g)": 60000, "N2H4(g)": -30000, "N2(g)": 30000, "HCN(g)": 7.7, "NH3(g)": 0.0086}, "left_after_its_purge": {"N*": 4.6, "C*": 2.6, "CCHC(C)CHC*": 1.5}}]}, "simulated_window_up_to_400_°C": {"rev-vdW-DF2": "375 to 400 °C", "r²SCAN+rVV10": "none", "optB88-vdW": "none", "RPBE": "300 to 400 °C", "agreement": "The functionals disagree on whether there is one.", "rev-vdW-DF2, if every adsorbate crowds every other": "none", "what the precursor's own deposition leaves of each window if its carbon can also become graphite with no barrier": {"rev-vdW-DF2": "375 °C", "RPBE": "none"}, "caveat": "Within rev-vdW-DF2's window, a long dose of the precursor by itself favours solid C. It might go on decomposing on that solid, which the model can't show, so a real window may end far lower.", "solids_within_a_cycle": "At 400 °C rev-vdW-DF2 favours solid C after Ru(CH2CHCHCH2)(PhEt), by 0.92 eV an atom. The model keeps such atoms on top, for another dose to remove, so a real film may be less pure, or that solid.", "self-limited growth, without the window's other conditions": {"rev-vdW-DF2": "375 to 400 °C", "r²SCAN+rVV10": "none", "optB88-vdW": "400 °C", "RPBE": "300 to 400 °C"}}}